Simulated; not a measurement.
{"formula": "CoPd3", "space_group": "P4/mmm", "property": "magnetocrystalline anisotropy and orbital moments", "method": {"name": "r²SCAN with spin–orbit coupling, in the projected form, by second variation, summed by tetrahedra", "program": "dft", "known_error": "On 20 ferromagnetic metals in our tests, given their measured structures and orders, it had the measured easy direction for 16 and the anisotropy constant within a factor of two for 10, but another order can reverse its sign. r²SCAN has no unique form for spins that can tilt. On 60 random magnets with small cells, in the DFT code but with smearing, older PAW data and coarser k-meshes, the spin–orbit part in its multicollinear form, which we trust less, differed from the projected form's by a median of 21%, and had the other sign for 6. In the projected form, second variation came within 10% of self-consistent runs for 56 of the 58 of those that had both."}, "notes": ["These values belong to the calculated collinear order, which may well not be the real one, and another order would have others.", "The anisotropy field is 2K/M, the magnetic hardness is √(K/μ₀M²), and the bound on the energy product is for a coercivity as large as that field.", "The anisotropy is for 0 K, and includes the dipolar energy. We haven't tested the orbital moments against measurements.", "An element's sites are numbered as they come in the structure.", "The remaining notes are on the crystal's structure and ground state.", "r²SCAN puts the magnetic metals Cr, Fe and Co too low in energy beside many of their compounds, so one that has been made can seem unstable, most of all where that element is among its competing phases.", "r²SCAN can give a metal moments that are too large, or that the real one lacks, and can choose the wrong order."], "caution": "The crystal's structure or ground state is in some doubt; see the notes after the results.", "structure": {"cell": {"a": 2.708, "c": 7.674}, "sites": [["Co", "1a", 0, 0, 0], ["Pd", "1b", 0, 0, 0.5], ["Pd", "2h", 0.5, 0.5, 0.2317]], "relaxed_in": "r²SCAN", "starting_structure": "a calculated one from the Alexandria database"}, "values": {"anisotropy_constant_MJ_per_m3": 1.29, "anisotropy_energy_meV_per_magnetic_atom": 0.45, "easy_axis": "c", "direction_is_clear_of_the_k_point_error": true, "anisotropy_field_T": 5.2, "magnetic_hardness_parameter": 2.03, "bound_on_the_energy_product_kJ_per_m3": 78, "spin_magnetisation_T": 0.63, "orbital_moments_μB": {"spins along c": {"Co": 0.116, "Pd1": 0.014, "Pd2": 0.037}, "spins along a": {"Co": 0.094, "Pd1": 0.016, "Pd2": 0.032}}}, "measured": ["Measured on Co0.25Pd0.75 (alloy, Fm-3m): magnetic anisotropy constant 0.07 MJ/m³ (perpendicular film anisotropy Ku = MsHk/2, 50 nm sputtered film on MgO seed, nominal composition, approximate).", "Measured on CoPd3 (phase not stated): saturation moment per atom 0.84 μB.", "Measured on CoPd3 (alloy, Fm-3m): saturation moment per atom 0.85 μB (magnetic induction).", "Measured on Pd3Co (phase not stated): saturation moment per atom 0.85 μB (extrapolated to 0 K and infinite field, magnetic induction)."], "ground_state": {"method": "r²SCAN", "program": "dft", "energy_above_hull_meV_per_atom": 4, "magnetic_order": "ferromagnetic", "kind_of_order_is_decided_in_this_method": false}, "notes_on_the_results": {"notes": ["Spin–orbit coupling is added to the collinear state by second variation. In r²SCAN the spin moments within atomic spheres are Co 2.29, Pd1 0.16, Pd2 0.35 μB. The magnetic atoms are taken to be those of Co.", "The easy axis is c. Spins at right angles to it, along a, cost 0.45 meV per magnetic atom more, so K = 1.29 MJ/m³, to within about 0.17 from the k-points and how they are summed.", "In meV per magnetic atom, the energy along a less that along c is made of +0.46 from spin–orbit coupling in second variation with smearing, +0.04 from removing the smearing and −0.05 from the dipolar fields between the atoms (without a sample's shape). Half the change in each element's spin–orbit energy is Co +0.17, Pd +0.32. That splits what two elements cause together equally between them, and would add up to the first part if second order were exact.", "Orbital moments are means over a site's atoms, projected on orthogonalised (Löwdin) atomic orbitals, in second variation, and positive where parallel to the atom's spin.", "The dipolar part is summed over the spin density of the run without spin–orbit coupling. It leaves out each atom's field on itself, taking an atom to be all the points that lie nearest to it.", "In its projected form, r²SCAN sees the spin density only along the direction that is being tested, so a tilt of the spins away from that direction has no exchange field.", "By the DFT code's own check, the state without spin–orbit coupling may be unstable. No lower one was sought, and it could have another anisotropy.", "The finest k-mesh has 26,460 points. The directions' energies are summed on it by tetrahedra, which have no smearing but converge more slowly with the k-mesh. The density, the spin and orbital moments and the elements' shares have a Gaussian smearing of 0.1 eV. The PAW data and the cutoff, of 561 eV, are the defaults of the DFT code.", "The remaining notes are on the crystal's structure and ground state.", "The magnetic order is undecided, since the lowest states are too close to rank with confidence."]}, "run_times": {"this_property": ["r²SCAN single point (4 atoms, 980 k-points, spin-polarised): 22 s on 4 vCPUs (Intel Xeon).", "NumPy and SciPy, dipolar sum over the spin density: 2 s on 4 vCPUs (Intel Xeon).", "r²SCAN single point with force-theorem magnetic anisotropy, continued from the converged state, 2 runs (4 atoms, 980 k-points, spin-polarised): 2.6 min (7,840-point k-mesh for the non-self-consistent bands) and 4.5 min (26,460-point k-mesh for the non-self-consistent bands) on 4 vCPUs (Intel Xeon).", "Together these used 30 vCPU-minutes."]}}